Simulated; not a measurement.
{"formula": "GaAlP2", "space_group": "I-42d", "property": "point defect", "of": {"defect": "interstitial H"}, "method": {"name": "r²SCAN supercell at one k-point, searched from several starting structures in PBEsol, corrected for its size, and set against HSE06's band edges", "program": "VASP 6.6.1, with our DFT code for the band edges and the permittivity, and pydefect 0.10.1 for the correction", "known_error": "Hydrogen's levels were 0.07 eV from measured ones on average in eight semiconductors; formation energies were 0.5 eV off for Schottky and Frenkel pairs, nearly all in halides, and a like calculation of neutral oxygen vacancies was 0.8 eV off."}, "notes": ["Charges from +1 to −1 were calculated, in a supercell of 48 atoms whose images lie 10.2 Å apart. There, at one mean-value k-point, away from Γ, VASP relaxed ten defect structures with PBEsol, and then, with r²SCAN, the best at each charge that the defect held. A relaxation stops, often at its first step in the second functional, once it is predicted to gain under 4 meV more in the first or 8 meV in the second, and that gain is counted. One that runs out of steps may have up to 50 meV left. The size correction (after Kumagai and Oba) uses a static permittivity of 10.4.", "H₂ is taken as no richer than at 1000 K and 1 bar, and all else is at 0 K.", "Only its likeliest places were calculated, so a lower one may have been missed. Only the nearest neighbours are listed, so longer bonds may be left out.", "The remaining notes are on the crystal's structure and ground state.", "The gap in r²SCAN is typically 20 to 30% too narrow, by our tests."], "caution": "Some of these results are doubtful; see the notes after them.", "structure": {"cell": {"a": 5.465, "c": 10.935}, "sites": [["Ga", "4a", 0, 0, 0], ["Al", "4b", 0, 0, 0.5], ["P", "8d", 0.2496, 0.25, 0.125]], "relaxed_in": "r²SCAN", "starting_structure": "a calculated one from the Alexandria database"}, "values": {"host_band_gap_eV": 2.28, "stable_charges": [1, -1], "transition_levels": [{"charges": "+1/-1", "above_valence_band_eV": 1.2, "below_conduction_band_eV": 1.08}], "formation_energy_with_fermi_level_at_valence_band_top_eV": {"+1": 1.06, "0": 2.73, "-1": 3.46}, "formation_energy_with_fermi_level_in_mid_gap_eV": 2.2, "growth_for_these_energies": {"favours_the_defect": "most", "chemical_potentials_from_elements_at_0_K_eV": {"H": -0.71}, "in_equilibrium_with": ["H₂ gas at 1000 K and 1 bar"]}, "capture_of_a_carrier": {"charge_before": 0, "captures": "electron", "zero_phonon_line_eV": 1.55, "relaxation_energy_eV": 0.79, "mean_phonon_energy_meV": 61, "huang_rhys_factor": 13.1, "classical_barrier_to_nonradiative_capture_eV": 0.18, "emission_peak_if_radiative_eV": 0.76, "emission_width_at_300_K_eV": 0.57}}, "ground_state": {"method": "r²SCAN", "program": "our DFT code", "energy_above_hull_meV_per_atom": 4, "magnetic_order": "none"}, "notes_on_the_results": {"notes": ["Aligned by the mean electrostatic potential, HSE06's valence-band top lies 0.29 eV below r²SCAN's, and its conduction-band bottom 0.08 eV above r²SCAN's, whose gap is 1.92 eV with the supercell's settings. Unless it is said below, a deep level stays put while those edges move, so its depth changes by that edge's shift.", "The level (+1/−1) takes more than one electron at once (negative U), and there the charge 0 lies 0.46 eV higher.", "At a charge of +1, it has 1 P at 1.42 Å. At a charge of −1, it has 2 Al at 1.84 Å.", "At a charge of 0 the defect can capture an electron from the conduction-band bottom, which frees 1.55 eV. The atoms then move, by 3.0 amu^½ Å in mass-weighted distance, and give 0.79 eV to phonons, so the emission peaks at 0.76 eV. Of that relaxation, 0.06 eV is the correction for the cell's size, mostly for the ions' polarisation beyond it. The motion and its forces are only those within the cell. By the forces that set off that motion, the phonons' mean energy is 61 meV, and so the Huang–Rhys factor is 13. That makes the band 0.52 eV wide at half its height in the cold, and 0.57 eV at 300 K. The two states' parabolas cross 0.18 eV up, which is the classical barrier to capture without light. Any error in HSE06's gap passes into these energies. This capture is at the level (0/−1), 0.73 eV above the valence-band top and 1.55 eV below the conduction-band bottom. That isn't among the levels above, since the state at a charge of 0 misses being stable by 0.46 eV where it comes nearest. In that state, with one unpaired electron and 64% of the atoms' spin on one H and one P, it has 2 Al at 2.02 Å and 1 P at 2.14 Å. Stiff modes rule the phonons' mean energy, so the Huang–Rhys factor is a lower bound. In our tests in GaN, this method's emission peaks were 0.15 to 0.9 eV too low.", "Another form of this crystal is 1 meV per atom lower, so this one may be unstable to a distortion that this supercell can't hold."]}, "run_times": {"this_property": ["Our DFT code, r²SCAN single point (8 atoms, 75 k-points): 6 s on 4 vCPUs (AMD EPYC).", "Our DFT code, HSE06 single point with band energies (8 atoms, 75 k-points, bands at 3 k-points): 28 s on 16 vCPUs (AMD EPYC).", "Our DFT code, r²SCAN single point with band energies (8 atoms, 147 k-points, bands at 4 k-points): 9 s on 4 vCPUs (AMD EPYC).", "Our DFT code, r²SCAN DFPT Γ-point phonons, permittivity and Born charges with their ground state (8 atoms, 5×5×5 k-mesh, further k-points of its own for the field's response): 27 s on 16 vCPUs (AMD EPYC).", "pydefect, finite-size charge corrections, 15 runs: 2 to 3 s each on 4 vCPUs (AMD EPYC), summing to 34 s.", "Its runs, timed or not, include those on the perfect crystal, and any on an element, but not those behind its hull of competing phases."]}}